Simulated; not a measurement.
{"formula": "BaAl2Te4", "space_group": "P4/nbm", "property": "point defect", "of": {"defect": "interstitial Ba"}, "method": {"name": "HSE06 supercell at one k-point, with the atoms held where r²SCAN+rVV10 left them after a search in PBEsol, and corrected for its size", "program": "VASP 6.6.1, with our DFT code for the band gap and the permittivities, and pydefect 0.10.1 for the correction", "known_error": "This sort of defect wasn't checked systematically, but donors' levels deeper than 0.1 eV were 0.3 eV from measured ones on average, and anion vacancies' 0.5 eV."}, "notes": ["Charges from +2 to 0 were calculated, in a supercell of 56 atoms whose images lie 13.4 Å apart. There, at one mean-value k-point, away from Γ, VASP relaxed four defect structures with PBEsol, and then, with r²SCAN+rVV10, the best at each charge that the defect held. A relaxation stops, often at its first step in the second functional, once it is predicted to gain under 4 meV more in the first or 8 meV in the second, and that gain is counted. One that runs out of steps may have up to 50 meV left. The size correction (after Kumagai and Oba) uses a static permittivity of 8.7 to 10.6 by axis.", "Only its likeliest places were calculated, so a lower one may have been missed. Only the nearest neighbours are listed, so longer bonds may be left out.", "The remaining notes are on the crystal's structure and ground state.", "The gap in r²SCAN+rVV10 is typically 20 to 30% too narrow, by our tests.", "With spin–orbit coupling a gap in r²SCAN+rVV10 is usually too narrow, so it needn't be nearer the real one than the gap without."], "caution": "Some of these results are doubtful; see the notes after them.", "values": {"host_band_gap_eV": 2.25, "stable_charges": null, "transition_levels": [{"charges": "+2/+1", "above_valence_band_eV": null, "below_conduction_band_eV": null}, {"charges": "+1/0", "above_valence_band_eV": null, "below_conduction_band_eV": null}]}, "structure": {"origin_choice": 2, "cell": {"a": 8.551, "c": 6.709}, "sites": [["Ba", "2a", 0.25, 0.25, 0], ["Al", "2c", 0.75, 0.25, 0], ["Al", "2d", 0.75, 0.25, 0.5], ["Te", "8m", 0.0821, 0.9179, 0.2513]], "relaxed_in": "r²SCAN+rVV10", "starting_structure": "a measured one from the Crystallography Open Database"}, "ground_state": {"method": "r²SCAN+rVV10", "program": "our DFT code", "energy_above_hull_meV_per_atom": 0, "magnetic_order": "none"}, "notes_on_the_results": {"notes": ["VASP then ran HSE06 on three of the defect's structures and on the perfect cell, with the atoms held. Those are the states that were stable in r²SCAN or might become so, and the hybrid hasn't tested any other charge. The valence-band top is the perfect cell's highest level, moved by r²SCAN's step from its k-point to the true top, and the gap of 2.3 eV is HSE06's by our DFT code. These values leave out spin–orbit coupling, which narrows the ground state's gap by 0.24 eV.", "As the Fermi level rises through the gap, the defect's charge seems to go from +2 to +1, then 0. (+2/+1) isn't settled: at a charge of +1, the study in r²SCAN, with self-interaction taken out, traps its electron, and the hybrid binds it less than that study does, and by under 0.6 eV if at all, on a structure from that study. (+1/0) isn't settled: at a charge of +1, the study in r²SCAN, with self-interaction taken out, traps its electron, and the hybrid binds it less than that study does, and by under 0.6 eV if at all, on a structure from that study. It isn't known whether the defect can turn negative.", "Counting from the valence-band top, the study from r²SCAN+rVV10's energies, in the same gap, has (+2/+1) at 1.85 eV; (+1/0) not settled. That study's energy at a charge of +1 isn't plain r²SCAN's, whose self-interaction tends to spread a carrier. The trapped electron's energy is taken from its orbital, as calculated in the same structure without that carrier. Not all of that study's levels are settled.", "At a charge of +2, it has 8 Te at 3.57 Å, 2 Ba at 3.94 Å and 4 Al at 4.26 Å.", "With self-interaction taken out, the study in r²SCAN traps an electron 0.40 eV from the conduction-band bottom, at a charge of +1. Methods can differ by half an eV or more on such a carrier, even on one structure.", "These further numbers aren't settled. A state at a charge of +1 isn't counted, since a carrier is bound less than in r²SCAN with its self-interaction taken out. If it is counted, then by HSE06's own states, at +2 and +1, (+2/+1) lies 0.23 eV below the conduction-band bottom."]}, "run_times": {"this_property": ["Our DFT code, r²SCAN single point, 2 runs (14 atoms): 11 s (24 k-points) and 13 s (72 k-points) on 4 vCPUs (AMD EPYC).", "Our DFT code, r²SCAN single point with band energies (14 atoms, 24 k-points, bands at 34 k-points): 9 s on 16 vCPUs (AMD EPYC).", "Our DFT code, r²SCAN single point with band energies, 2 runs (14 atoms): 11 s (54 k-points, bands at 4 k-points) and 12 s (24 k-points, bands at 11 k-points) on 4 vCPUs (AMD EPYC).", "Our DFT code, HSE06 single point with band energies (14 atoms, 36 k-points, bands at 1 k-point): 1.8 min on 16 vCPUs (Intel Xeon).", "Our DFT code, r²SCAN DFPT Γ-point phonons, permittivity and Born charges with their ground state (14 atoms, 36 k-points, further k-points of its own for the field's response): 14 min on 4 vCPUs (AMD EPYC 7R32).", "pydefect, finite-size charge corrections, 12 runs: 2 to 3 s each on 4 vCPUs, summing to 29 s.", "Its runs, timed or not, include those on the perfect crystal, and the semilocal search for the defect's structures."]}}